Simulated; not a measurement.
{"formula": "KNa2BN2", "space_group": "I4/mmm", "property": "infrared spectrum", "method": {"name": "r²SCAN, from the harmonic vibrations at Γ and the Born charges", "program": "dft", "known_error": "In our tests of r²SCAN on 200 measured infrared and Raman lines of 41 crystals, half of the frequencies were within 1.6% and nine in ten within 7%, soft ones worst, but no intensity was compared with a measurement."}, "notes": ["By symmetry, the optical modes are A1g + B1g + 2Eg, seen in Raman spectra alone; and 3A2u + 3Eu, seen in infrared spectra alone.", "Only a few kinds of bond are examined in naming a mode's motion, so it may also stretch others.", "The lines are at their harmonic, transverse frequencies. Stability away from Γ wasn't calculated. Intensities are areas, averaged over directions and for a mole of the formula as it's written. A relative one has the largest as 100, and is null where symmetry forbids the line. Brackets give the direction of the field that is absorbed. Only the main shares of the kinetic energy are given.", "The remaining notes are on the crystal's structure and ground state.", "The gap in r²SCAN is typically 20 to 30% too narrow, by our tests."], "structure": {"cell": {"a": 4.206, "c": 10.272}, "sites": [["K", "2a", 0, 0, 0], ["Na", "4d", 0, 0.5, 0.25], ["B", "2b", 0, 0, 0.5], ["N", "4e", 0, 0, 0.3691]], "relaxed_in": "r²SCAN", "starting_structure": "a calculated one from the Materials Project"}, "values": {"infrared_active_lines": 6, "strongest_line_cm-1": 1690, "its_intensity_km_per_mol": 1551, "total_intensity_km_per_mol": 2668, "highest_polar_longitudinal_frequency_cm-1": 1766, "lines": [{"frequency_cm-1": 90, "symmetry": "A2u (∥ c)", "relative_intensity": 7, "raman_active": false, "kinetic_energy": "K 62%, N 24%"}, {"frequency_cm-1": 120, "symmetry": "Eu (⊥ c)", "relative_intensity": 4, "raman_active": false, "kinetic_energy": "K 67%, Na 24%"}, {"frequency_cm-1": 178, "symmetry": "B1g", "relative_intensity": null, "raman_active": true, "kinetic_energy": "Na 100%"}, {"frequency_cm-1": 201, "symmetry": "Eg", "relative_intensity": null, "raman_active": true, "kinetic_energy": "N 69%, Na 31%", "motion": "turns BN₂ groups"}, {"frequency_cm-1": 261, "symmetry": "Eu (⊥ c)", "relative_intensity": 42, "raman_active": false, "kinetic_energy": "N 46%, Na 39%", "motion": "shifts BN₂ groups"}, {"frequency_cm-1": 273, "symmetry": "Eg", "relative_intensity": null, "raman_active": true, "kinetic_energy": "Na 69%, N 31%"}, {"frequency_cm-1": 280, "symmetry": "A2u (∥ c)", "relative_intensity": 16, "raman_active": false, "kinetic_energy": "Na 59%, N 26%"}, {"frequency_cm-1": 611, "symmetry": "Eu (⊥ c)", "relative_intensity": 2, "raman_active": false, "kinetic_energy": "B 77%, N 22%", "motion": "bends BN₂ groups"}, {"frequency_cm-1": 1048, "symmetry": "A1g", "relative_intensity": null, "raman_active": true, "kinetic_energy": "N 100%", "motion": "stretches B–N symmetrically"}, {"frequency_cm-1": 1690, "symmetry": "A2u (∥ c)", "relative_intensity": 100, "raman_active": false, "kinetic_energy": "B 73%, N 27%", "motion": "stretches B–N antisymmetrically"}]}, "ground_state": {"method": "r²SCAN", "program": "dft", "energy_above_hull_meV_per_atom": 0, "magnetic_order": "none"}, "notes_on_the_results": {"notes": ["The Born charges, as means over directions and each element's atoms, are 1.11 for K, 0.98 for Na, 0.65 for B and −1.86 for N. A line's dipole needn't follow from the mean Born charges, since their principal values run from −0.36 to 2.69 for B and from −2.87 to −1.35 for N."]}, "run_times": {"this_property": ["r²SCAN DFPT Γ-point phonons, permittivity and Born charges with their ground state (6 atoms, 200 k-points, further k-points of its own for the field's response): 14 s on 16 vCPUs (AMD EPYC)."]}}